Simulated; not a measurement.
{"formula": "AgC4N3", "space_group": "Ima2", "property": "relaxed structure and formation energy", "method": {"name": "r²SCAN+rVV10", "program": "dft", "known_error": "On layered crystals in our tests, it missed measured formation enthalpies by 0.08 eV per atom and volumes by 1.9% on average. Its competing phases and elements may have used any of our builds. Put on one zero, their energies agreed within 0.13 meV per atom in nine of ten, but about one magnetic run in fifty ended in another state."}, "notes": ["The hull is built from a list of measured and predicted phases of these elements, in the same method. Most of those were relaxed by a learned potential and then loosely by DFT, which in a few left the potential's cell as it was.", "In our tests the cohesive energies of 22 transition metals missed by 0.4 eV per atom on average, and a compound carries its elements' errors in proportion.", "A label such as C1 counts that element's sites, in the structure's order.", "The formation energy is relative to fcc Ag, graphite and N₂ molecules.", "Our list of phases has no other structure of this formula, so none was compared.", "The gap in r²SCAN+rVV10 is typically 20 to 30% too narrow, by our tests."], "values": {"formation_energy_eV_per_atom": 0.508, "energy_above_hull_meV_per_atom": 525, "cohesive_energy_eV_per_atom": 5.54, "band_gap_eV": 3.68, "gap_is_direct": false, "least_direct_gap_eV": 3.71, "density_g_per_cm3": 2.77, "volume_Å3_per_atom": 14.84, "magnetic_order": "none", "dimensions_of_bonding": 2, "is_polar": true, "nearest_neighbours_Å": {"C–N": 1.16, "C–C": 1.39, "Ag–N": 2.12}, "neighbours": {"Ag": "5 N (1 at 2.12, 2 at 2.23 and 2 at 2.95 Å)", "C1": "1 N at 1.16 Å and 1 C at 1.40 Å (N–C–C 179°)", "C2": "3 C (2 at 1.39 and 1 at 1.40 Å)", "C3": "1 N at 1.16 Å and 1 C at 1.39 Å (N–C–C 178°)", "N1": "1 C at 1.16 Å and 1 Ag at 2.12 Å (C–N–Ag 171°)", "N2": "1 C at 1.16 Å and 2 Ag at 2.23 and 2.95 Å"}, "shortest_distances_of_other_pairs_Å": {"Ag–C": 3.27, "Ag–Ag": 3.81}, "lowest_mixture_of_other_formulas": [{"formula": "C", "share_of_atoms": 0.5}, {"formula": "N2", "space_group": "P4_2/mnm", "share_of_atoms": 0.375, "formation_energy_eV_per_atom": -0.047, "structure_is_from": "the Materials Project"}, {"formula": "Ag", "share_of_atoms": 0.125}], "energy_above_that_mixture_meV_per_atom": 525}, "structure": {"cell": {"a": 7.871, "b": 9.46, "c": 6.376}, "sites": [["Ag", "4b", 0.25, 0.1395, 0], ["C", "4b", 0.25, 0.5525, 0.0733], ["C", "4b", 0.25, 0.6247, 0.8824], ["C", "8c", 0.0955, 0.6599, 0.7889], ["N", "4b", 0.25, 0.0054, 0.7336], ["N", "8c", 0.0355, 0.1893, 0.2169]], "relaxed_in": "r²SCAN+rVV10", "before_relaxation": {"source": "a measured one from the Crystallography Open Database", "space_group": "Ima2", "cell": {"a": 8.058, "b": 9.875, "c": 6.269}, "sites": [["Ag", "4b", 0.25, 0.1483, 0], ["C", "4b", 0.25, 0.5466, 0.0677], ["C", "4b", 0.25, 0.6216, 0.876], ["C", "8c", 0.0967, 0.6559, 0.7835], ["N", "4b", 0.25, 0.0135, 0.7245], ["N", "8c", 0.0289, 0.1833, 0.2116]]}}, "measured": ["Measured at 150 K: a = 8.058 Å, b = 9.875 Å and c = 6.269 Å (Hodgson et al., Chemical communications (Cambridge, England), 2014; COD 7115403). The relaxed volume is 4.8% smaller. In the measured cell, the relaxed fractional coordinates put every atom within 0.10 Å of its measured place."], "notes_on_the_results": {"notes": ["DFT reaches this structure both by itself and after a learned potential has taken the relaxation's first steps. No distortion of lower symmetry was looked for, except any that an order of spins or orbitals brings, so the crystal may be unstable against one.", "Through its 5 N, Ag shares edges with 2 Ag. That count leaves out C.", "The strongest bonds, judged by their lengths, form layers, and the shortest contact between those is Ag–N at 2.95 Å.", "No moments survive from a start with parallel spins.", "The band gap is indirect, from a point near k = (0.35, 0, 0) to the zone-boundary point k = (0, 0.5, 0.5). The least direct gap lies at a point near k = (0.33, 0, 0). Here k is in the reciprocal axes of the conventional cell."]}, "run_times": {"relaxation_and_ground_state": ["The learned potential PET-MAD, first guess at the structure, which DFT may not use (16 atoms): 13 s on 4 vCPUs (AMD EPYC).", "r²SCAN+rVV10 single point, 2 runs (16 atoms, 45 k-points, spin-polarised): 14 to 23 s each on 4 vCPUs (Intel Xeon).", "r²SCAN+rVV10 relaxation, 3 runs (16 atoms): from 13 s (45 k-points, 2 steps) to 29 s (45 k-points, 10 steps) on 4 vCPUs, summing to 55 s.", "r²SCAN+rVV10 relaxation (16 atoms, 160 k-points, 2 steps): 3 s on one H100 GPU.", "r²SCAN+rVV10 single point with band energies, 3 runs (16 atoms, 45 k-points): from 14 s (bands at 22 k-points) to 21 s (bands at 51 k-points) on 4 vCPUs (Intel Xeon 6975P-C), summing to 53 s.", "Together these used 11 vCPU-minutes and 3 s of an H100."]}}